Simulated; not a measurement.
{"formula": "LaEuPd4P4", "space_group": "P4/mmm", "property": "relaxed structure and formation energy", "method": {"name": "r²SCAN", "program": "dft", "known_error": "On compounds other than oxides and halides in our tests, it missed measured formation enthalpies by 0.06 eV per atom and volumes by 1.6% on average. Its competing phases and elements may have used any of our builds. Put on one zero, their energies agreed within 0.13 meV per atom in nine of ten, but about one magnetic run in fifty ended in another state."}, "notes": ["A learned potential took the relaxation's first steps, and DFT finished it. No distortion of lower symmetry was looked for, except any that an order of spins or orbitals brings, so the crystal may be unstable against one.", "The hull is built from a list of measured and predicted phases of these elements, in the same method. Most of those were relaxed by a learned potential and then loosely by DFT, which in a few left the potential's cell as it was.", "In our tests the cohesive energies of 22 transition metals missed by 0.4 eV per atom on average, and a compound carries its elements' errors in proportion.", "The states at the Fermi level are averaged over about 0.1 eV.", "A label such as P1 counts that element's sites, in the structure's order.", "Our list of phases has no other structure of this formula, so none was compared.", "r²SCAN puts Eu's filled 4f levels too high, which narrows the gap of a compound of divalent Eu or closes it, and its volume can be 5% too small.", "r²SCAN can choose the wrong magnetic order in a metal."], "caution": "Some of these results are doubtful; see the notes after them.", "structure": {"cell": {"a": 4.195, "c": 9.877}, "sites": [["La", "1a", 0, 0, 0], ["Eu", "1d", 0.5, 0.5, 0.5], ["Pd", "4i", 0, 0.5, 0.2528], ["P", "2g", 0, 0, 0.3882], ["P", "2h", 0.5, 0.5, 0.1143]], "relaxed_in": "r²SCAN", "before_relaxation": {"source": "a guess, made by putting other elements into another crystal's structure, and relaxing or resizing it with learned potentials", "space_group": "P4/mmm", "cell": {"a": 4.194, "c": 9.931}, "sites": [["La", "1a", 0, 0, 0], ["Eu", "1d", 0.5, 0.5, 0.5], ["Pd", "4i", 0, 0.5, 0.253], ["P", "2g", 0, 0, 0.3887], ["P", "2h", 0.5, 0.5, 0.1133]]}}, "values": {"formation_energy_eV_per_atom": -1.035, "energy_above_hull_meV_per_atom": 11, "cohesive_energy_eV_per_atom": 4.64, "band_gap_eV": 0.0, "states_at_fermi_level_per_eV_per_atom": 0.45, "unenhanced_sommerfeld_coefficient_mJ_per_K2_per_mol_of_atoms": 1.06, "density_g_per_cm3": 8.03, "volume_Å3_per_atom": 17.38, "magnetic_order": "antiferromagnetic", "kind_of_order_is_decided_in_this_method": false, "net_moment_μB_per_formula_unit": 0.0, "dimensions_of_bonding": 3, "is_polar": false, "nearest_neighbours_Å": {"P–P": 2.21, "Pd–P": 2.49, "Eu–P": 3.17, "La–P": 3.17}, "neighbours": {"La": "8 P at 3.17 Å and 8 Pd at 3.26 Å [2 more P at 3.83 Å]", "Eu": "8 P at 3.17 Å and 8 Pd at 3.22 Å [2 more P at 3.81 Å]", "Pd": "4 P (2 at 2.49 and 2 at 2.50 Å), 4 Pd at 2.97 Å, 2 Eu at 3.22 Å and 2 La at 3.26 Å [PdP₄ tetrahedron, angles 107 to 115°]", "P1": "1 P at 2.21 Å, 4 Pd at 2.49 Å and 4 Eu at 3.17 Å", "P2": "1 P at 2.26 Å, 4 Pd at 2.50 Å and 4 La at 3.17 Å"}, "lowest_mixture_of_other_formulas": [{"formula": "EuPd2P2", "space_group": "I4/mmm", "share_of_atoms": 0.5, "formation_energy_eV_per_atom": -0.985, "structure_is_from": "the Materials Project"}, {"formula": "La2Pd4P3", "space_group": "I-4m2", "share_of_atoms": 0.386, "formation_energy_eV_per_atom": -1.188, "structure_is_by_analogy": true}, {"formula": "PdP2", "space_group": "C2/c", "share_of_atoms": 0.086, "formation_energy_eV_per_atom": -0.497, "structure_is_from": "the Materials Project"}, {"formula": "LaP", "space_group": "Fm-3m", "share_of_atoms": 0.029, "formation_energy_eV_per_atom": -1.823, "structure_is_from": "the Materials Project"}], "energy_above_that_mixture_meV_per_atom": 11}, "notes_on_the_results": {"notes": ["Through its 8 P, La shares faces with 4 La, edges with 4 La and 8 Pd, and corners with 16 Pd. Through its 8 P, Eu shares faces with 4 Eu, edges with 4 Eu and 8 Pd, and corners with 16 Pd. Through its 4 P, Pd shares edges with 2 La, 2 Eu and 4 Pd, and corners with 4 La, 4 Eu and 4 Pd (Pd–P–Pd 114 to 115°).", "The formation energy is relative to double hcp La, distorted bcc Eu (antiferromagnetic in r²SCAN), fcc Pd (ferromagnetic in r²SCAN, unlike the real metal; the moments lower that metal by about 10 meV per Pd atom) and black P (measured enthalpies usually start from red P or else from white P, which lies higher).", "The relaxed crystal is itself among the listed phases, one built by analogy with a form of LaPrCo₄P₄.", "The magnetic order is undecided, since the lowest states are too close to rank with confidence."]}, "run_times": {"relaxation_and_ground_state": ["The learned potential PET-OMat, first guess at the structure, which DFT may not use (10 atoms): 12 s on 4 vCPUs (AMD EPYC).", "r²SCAN single point, 2 runs (10 atoms, spin-polarised): 21 s (256 k-points, light settings) and 33 s (64 k-points) on 4 vCPUs (Intel Xeon).", "r²SCAN single point, 7 runs (spin-polarised): from 8 s (20 atoms, 128 k-points, light settings) to 2.5 min (20 atoms, 288 k-points) on 16 vCPUs, summing to 4.7 min.", "r²SCAN relaxation (10 atoms, 256 k-points, spin-polarised, 6 steps): 22 s on 16 vCPUs (Intel Xeon).", "r²SCAN single point with band energies (20 atoms, 288 k-points, bands at 130 k-points, spin-polarised): 88 s on 16 vCPUs (Intel Xeon).", "Together these used 1.8 vCPU-hours."]}}